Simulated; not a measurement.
{"formula": "GeSi2O6", "space_group": "C2/c", "property": "dielectric response", "method": {"name": "r²SCAN perturbation theory, at 0 K", "program": "dft", "known_error": "In our tests against measurements, in r²SCAN, electronic permittivities of main-group and closed-shell compounds were typically 4% too high (65 crystals), and static ones under 20 were 4% off (85, mostly measured at room temperature)."}, "notes": ["The indices and the reflectance, at normal incidence, hold well below the gap and above the vibrations, and the polarisability is by Clausius and Mossotti's relation. A single permittivity is a mean over directions, and the single index and the reflectance follow from the mean electronic permittivity. The principal indices are listed lowest first, and the birefringence is their spread.", "Tensors have x along a and y in the plane of a and b, and a Born tensor is that of the atom at its site's listed position, with a row for each direction of the field. An element's sites are numbered in the structure's order.", "The listed frequencies are harmonic, at Γ and transverse, with each degenerate set given once. Stability away from Γ wasn't calculated.", "The remaining notes are on the crystal's structure and ground state.", "The gap in r²SCAN is typically 20 to 30% too narrow, by our tests."], "caution": "The crystal's structure or ground state is in some doubt; see the notes after the results.", "structure": {"cell": {"a": 10.458, "b": 10.718, "c": 5.202, "beta": 120.38}, "sites": [["Ge", "4e", 0, 0.2088, 0.25], ["Si", "8f", 0.2117, 0.4201, 0.2928], ["O", "8f", 0.1145, 0.1161, 0.5543], ["O", "8f", 0.1092, 0.297, 0.1539], ["O", "8f", 0.1745, 0.4807, 0.5319]], "relaxed_in": "r²SCAN", "starting_structure": "a calculated one from the Alexandria database"}, "values": {"static_permittivity": 4.51, "electronic_permittivity": 2.41, "ionic_permittivity": 2.11, "refractive_index": 1.55, "principal_refractive_indices": [1.521, 1.559, 1.572], "birefringence": 0.052, "reflectance_below_the_gap": 0.047, "electronic_polarisability_Å3_per_formula_unit": 9.58, "static_permittivity_tensor": [[4.55, 0, 0.69], [0, 4.7, 0], [0.69, 0, 4.28]], "electronic_permittivity_tensor": [[2.42, 0, 0.07], [0, 2.43, 0], [0.07, 0, 2.36]], "born_charges_e": [{"site": "Ge", "mean": 3.24, "tensor": [[3.44, 0, 0.61], [0, 3.41, 0], [0.52, 0, 2.87]]}, {"site": "Si", "mean": 3.37, "tensor": [[3.33, 0.48, -0.01], [-0.35, 3.41, -0.05], [0.07, -0.23, 3.37]]}, {"site": "O1", "mean": -1.61, "tensor": [[-1.77, 0.3, -0.64], [0.48, -1.42, 0.55], [-0.66, 0.48, -1.65]]}, {"site": "O2", "mean": -1.63, "tensor": [[-1.81, -0.84, -0.18], [-0.69, -1.96, -0.13], [-0.14, -0.12, -1.11]]}, {"site": "O3", "mean": -1.75, "tensor": [[-1.46, 0.42, 0.52], [0.44, -1.73, -0.84], [0.47, -0.84, -2.05]]}], "infrared_active_frequencies_cm-1": [97, 172, 206, 219, 268, 287, 302, 333, 355, 382, 405, 423, 493, 590, 600, 678, 702, 788, 972, 975, 1051, 1092, 1111, 1152], "permittivity_that_each_adds": [0.02, 0.03, 0.0, 0.08, 0.26, 0.0, 0.18, 0.1, 0.25, 0.13, 0.09, 0.03, 0.16, 0.01, 0.03, 0.01, 0.09, 0.0, 0.17, 0.25, 0.02, 0.14, 0.01, 0.05], "other_optical_frequencies_cm-1": [55, 76, 89, 110, 126, 162, 220, 249, 299, 316, 331, 336, 403, 420, 436, 498, 615, 668, 671, 711, 784, 969, 979, 992, 1083, 1096, 1160], "highest_polar_longitudinal_frequency_cm-1": 1216}, "ground_state": {"method": "r²SCAN", "program": "dft", "energy_above_hull_meV_per_atom": 42, "magnetic_order": "none"}, "notes_on_the_results": {"notes": ["Of the 2.11 that the ions add to the mean permittivity, 0.26 comes from the vibration at 268 cm⁻¹ (kinetic energy 88% O), 0.25 from that at 975 cm⁻¹ (73% O and 25% Si) and 0.25 from that at 355 cm⁻¹ (82% O and 15% Ge). The polar vibrations' mean frequency, weighted by what each adds and taken over inverse squares, is 393 cm⁻¹. That leaves out those under 219 cm⁻¹, which together add only 0.05.", "The lowest optical vibration's kinetic energy is 55% O and 38% Ge, and the highest one's 87% O and 12% Si.", "The structure's symmetry forbids piezoelectricity.", "The remaining notes are on the crystal's structure and ground state.", "The crystal's relaxation moved far from the starting structure."]}, "run_times": {"this_property": ["r²SCAN DFPT Γ-point phonons, permittivity and Born charges with their ground state (18 atoms, 45 k-points, 45-point k-mesh for the density and further k-points of its own for the field's response): 29 s on 16 vCPUs (AMD EPYC)."]}}